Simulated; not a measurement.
{"formula": "RhAs3", "space_group": "Im-3", "property": "relaxed structure and ground state", "method": {"name": "r²SCAN+D3", "program": "dft", "in_general": "The crystal is relaxed with density functional theory in a plane-wave PAW code, using r²SCAN+D3, with spin. That is r²SCAN, a meta-GGA functional, with the D3(BJ) correction for dispersion forces. DFT starts from a learned potential's guess (PET-MAD or PET-OMat) where that lies near the starting structure, and from the starting structure too where the guess goes far. A few collinear magnetic orders are tried wherever a moment survives, and the relaxation keeps the starting symmetry unless such an order lowers it. All this is at 0 K, for perfectly ordered crystals, without zero-point energy, spin–orbit coupling or a Hubbard U. D3 adds an attraction between pairs of atoms, whose strength goes by their elements and their numbers of neighbours. It is used with Becke–Johnson damping and without its three-body term. D4 has one, but its pair terms differ too, since they depend on charges and have other fitted numbers. In the binding between layers, chains or molecules, that difference outweighed the triples in about half of 38 crystals that we compared. For some elements the pairs' strength can change abruptly with the number of neighbours, which put steps of up to 75 meV per atom in the energies of their measured crystals as we scaled the cells. Such steps turned up with Cr, Mn, Fe, Co, Ni, Ge, Mo, Tc, Ru, Pd, In, Sn, W, Re, Tl and Pb, though seldom with some of them."}, "structure": {"cell": {"a": 8.458}, "sites": [["Rh", "8c", 0.25, 0.25, 0.25], ["As", "24g", 0, 0.1456, 0.3484]], "relaxed_in": "r²SCAN+D3", "starting_structure": "a measured one from the Crystallography Open Database", "before_relaxation": {"space_group": "Im-3", "cell": {"a": 8.451}, "sites": [["Rh", "8c", 0.25, 0.25, 0.25], ["As", "24g", 0, 0.1459, 0.3483]]}}, "values": {"volume_Å3_per_atom": 18.91, "density_g_per_cm3": 7.19, "formation_energy_eV_per_atom": -0.506, "band_gap_eV": 0.0, "magnetic_order": "none"}, "measured": ["Measured at an unlisted temperature: a = 8.451 Å (Acta Chemica Scandinavica A 28, 99, 1974; COD 9015095). The relaxed volume is 0.2% larger. In the measured cell, the relaxed fractional coordinates put every atom within 0.01 Å of its measured place."], "notes_on_the_results": {"notes": ["Relaxed RhAs₃: space group Im-3, 16 atoms in the primitive cell, 18.91 Å³ per atom, 7.19 g/cm³", "Neighbours: Rh has 6 As at 2.44 Å [RhAs₆ octahedron, angles 84 to 96°]. As has 2 Rh at 2.44 Å and 2 As at 2.46 and 2.56 Å.", "Formation energy: −0.506 eV per atom, from fcc Rh (space group Fm-3m) and grey As (space group R-3m).", "Magnetism: no moments survive from a start with parallel spins.", "Band gap (r²SCAN+D3): none, or under 0.05 eV, as the valence and conduction bands touch or nearly do. The density of states at the Fermi level, averaged over about 0.1 eV, is under 0.02 per eV per atom."]}, "run_times": {"this_calculation": ["r²SCAN+D3 single point, 4 runs (16 atoms): from 5 s (5×5×5 k-mesh, light settings) to 10 s (7×7×7 k-mesh) on 4 vCPUs (AMD EPYC), summing to 30 s.", "r²SCAN+D3 relaxation (16 atoms, 5×5×5 k-mesh, 5 steps): 14 s on 16 vCPUs (AMD EPYC).", "r²SCAN+D3 single point with band energies, 2 runs (16 atoms, 6×6×6 k-mesh): 9 s (bands at 59 k-points) and 24 s (bands at 151 k-points) on 16 vCPUs (AMD EPYC).", "r²SCAN+D3 single point with band energies (16 atoms, 6×6×6 k-mesh, bands at 16 k-points): 12 s on 4 vCPUs (AMD EPYC).", "s-dftd3, D3 dispersion energies at several volumes (16 atoms): 1 s on 4 vCPUs (AMD EPYC).", "Together these used 15 vCPU-minutes."]}}